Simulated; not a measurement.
{"fragment": "CH3CHCHC", "formula": "C4H5", "face": "NiAl(110)", "about": "Part of a network of reactions for the thermal atomic layer deposition of NiAl on itself. The slab was cut from the crystal at rev-vdW-DF2's lattice (a = 2.881 Å), and is 6.2 Å thick, with its lowest 50% of atoms held and Al and Ni outermost. In rev-vdW-DF2 it had the lowest surface energy of 8 endings of 5 low-index faces that aren't polar, each in its smallest cell, at chemical potentials midway between those of the film's equilibria with its two neighbouring solids. In rev-vdW-DF2's tests of this slab with Cl, CO and an adatom, a finer k-mesh than the energies' moved an energy of adsorption by up to 0.02 eV (1.2%), a wider cell (where the site was the same) by 0.01 eV (1.1%), and more held layers by 0.04 eV (2.9%), where the percentages are of those energies' mean size.", "method": "Plane-wave PAW DFT. rev-vdW-DF2 made the structures and vibrations, from starts that learned potentials proposed, and r²SCAN+rVV10, optB88-vdW and RPBE are single points on those structures. optB88-vdW is close kin to rev-vdW-DF2, so their agreement shows little, and RPBE has no dispersion, so it binds large fragments too weakly. A star marks what is adsorbed. Each fragment is alone in its cell on a clean face, where a film that grows is crowded and rough. Energies are electronic, with no zero-point energy unless they say so. The slab is Al32Ni32, with its lowest 32 atoms held, in a cell of 0.94 nm² by 25 Å, with a dipole correction. Its k-mesh is 2×2 shifted for structures and 3×3 for energies, which are extrapolated from a Gaussian smearing of 0.2 eV. Each energy had a search for lower electronic states. rev-vdW-DF2's also tested for a magnet, and the other methods have spin only where it found one. Free molecules and solids were relaxed in rev-vdW-DF2 too, in cells and meshes of their own, and each method has one cutoff for them and the slab. Atoms count as bonded within 1.22 times the sum of their covalent radii plus 0.1 Å, and hollows of different stacking aren't told apart. Wavenumbers are with the slab held still, so by the reduced mass the stretch of a bond to one of its atoms is too low, by up to about half where that atom is much the lighter.", "search": "The learned potential PET-MAD relaxed 56 starts, which were made by docking it at random sites. It then tried 32 changes to the lowest. Another learned potential relaxed 96 more starts. DFT relaxed 5 of the proposed structures.", "known_errors": ["Against 9 binding energies of H, O and small molecules on Ru, Rh and Ir, derived from measurements, the mean absolute error was 0.33 eV (29% of the mean size) in rev-vdW-DF2, 0.49 (43%) in r²SCAN+rVV10, 0.33 (29%) in optB88-vdW and 0.29 (25%) in RPBE. In rev-vdW-DF2, all of them were too strong. RPBE's error is mostly that of NH₃ and two alkanes, which it binds too weakly or not at all. In rev-vdW-DF2, 7 differences between them of over 0.2 eV (0.61 on average) were 25% off, and 100% had the right sign. So rev-vdW-DF2 missed our pass mark (0.2 eV and 25%, with differences under 50% off and 85% right in sign). Trends between faces are barely tested. No measured case had a halogen, a precursor or a large ligand, or was on Mo or a compound.", "A random 75 early fragments were searched again, about three times as hard and from another seed. In rev-vdW-DF2 that found a state over 0.1 eV lower (3% of a mean formation energy) in 6 of them, by at most 0.8 eV. The larger ones among them had had about 50 to 65 starts on PET-MAD, where later ones have 112."], "first_starts_that_became_something_else_on_PET-MAD": {"cyclo[CCH(CH3)CH]*": 1}, "formation_energy_eV": {"reaction": "4 CH4(g) → CH3CHCHC* + 5.5 H2(g)", "rev-vdW-DF2": 4.32, "r²SCAN+rVV10": 4.65, "optB88-vdW": 4.34, "RPBE": 5.59, "range": "1.27 eV, 27% of their mean size (0.33 eV without RPBE)", "signs": "agree"}, "in_rev-vdW-DF2": {"bonded": "C to 2 Al and 2 Ni; C to 1 Ni (×2)", "bonds_to_the_slab_Å": {"C1–Ni(s)": [1.89, 2.03], "C1–Al(s)": [2.05, 2.35], "C2–Ni(s)": [2.07], "C4–Ni(s)": [2.16]}, "own_bonds_Å": {"C1–C2": 1.43, "C2–H3": 1.1, "C2–C4": 1.42, "C4–H5": 1.1, "C4–C6": 1.5, "C6–H7": 1.1, "C6–H8": 1.1, "C6–H9": 1.1}, "bader_charge_e": -1.3, "bader_charges_e": {"C1": -1.19, "C2": -0.1, "H3": 0.02, "C4": -0.12, "H5": 0.02, "C6": 0.03, "H7": 0.02, "H8": 0.0, "H9": 0.01}, "work_function_eV": {"clean": 4.89, "with_it": 4.26}, "d_band_centre_of_the_bonded_atoms_when_clean_eV": -1.53, "largest_move_of_a_slab_atom_Å": 0.51, "wavenumbers_cm-1": "61 111 183 228 239 313 326 405 416 631 812 870 921 1001 1086 1170 1204 1276 1356 1397 1424 1440 2920 2926 2974 2984 3012", "poses_and_their_eV_above_it_on_the_structures_mesh": [["C to 2 Al and 2 Ni; C to 1 Ni (×2)", 0.0], ["C to 2 Al and 2 Ni", 0.04], ["C to 2 Al and 2 Ni", 0.05], ["C to 1 Al and 2 Ni; C to 1 Al and 1 Ni; C to 1 Al", 0.12], ["C to 1 Al and 2 Ni; C to 1 Ni; C to 1 Al", 0.16]], "structure_Å": "C1 0.00 0.00 0.90; C2 -0.85 -0.45 1.95; H3 -1.57 0.22 2.45; C4 -0.93 -1.84 2.26; H5 0.02 -2.39 2.25; C6 -1.98 -2.38 3.19; H7 -2.23 -3.42 2.94; H8 -2.90 -1.79 3.15; H9 -1.60 -2.37 4.23; Al(s) -1.76 1.24 -0.04; Al(s) 1.49 -1.10 0.01; Ni(s) 0.75 1.49 0.00; Ni(s) -1.26 -1.41 0.17"}, "run_times": ["a search for a fragment's poses with the learned potential PET-MAD (73 atoms): 206 s on 16 vCPUs (AMD EPYC).", "relaxations with a learned potential, and not DFT (73 atoms): 14 s on one shared H100.", "rev-vdW-DF2 relaxation of a slab, 6 runs (64 to 73 atoms): 23 to 116 s each on 16 vCPUs (AMD EPYC).", "rev-vdW-DF2 single point on a slab, with a search for lower electronic states, 4 runs (64 to 73 atoms): 12 to 166 s each on 16 vCPUs (AMD EPYC).", "r²SCAN+rVV10 single point on a slab, with a search for lower electronic states, 2 runs (64 to 73 atoms): 68 to 83 s each on 16 vCPUs (AMD EPYC).", "optB88-vdW single point on a slab, with a search for lower electronic states, 2 runs (64 to 73 atoms): 25 to 35 s each on 16 vCPUs (AMD EPYC).", "RPBE single point on a slab, with a search for lower electronic states, 2 runs (64 to 73 atoms): 17 to 21 s each on 16 vCPUs (AMD EPYC).", "rev-vdW-DF2 force constants of an adsorbate by finite differences in the DFT code, 2 runs (73 atoms): 217 to 249 s each on 16 vCPUs (AMD EPYC)."]}